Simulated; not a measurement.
{"formula": "C8H20Cl4N2Pb", "space_group": "P2_1/c", "property": "point defect", "of": {"defect": "F on Cl's site", "site": ["Cl", "4e", 0.2253, 0.0748, 0.1506]}, "method": {"name": "r²SCAN+rVV10 supercell at one k-point, searched from several starting structures in PBEsol, corrected for its size, and set against HSE06's band edges", "program": "VASP 6.6.1, with our DFT code for the band edges and the permittivity, and pydefect 0.10.1 for the correction"}, "notes": ["An electron that might trap itself beside it wasn't sought. Only the nearest neighbours are listed, so longer bonds may be left out.", "The remaining notes are on the crystal's structure and ground state.", "Without spin–orbit coupling, the gap in r²SCAN+rVV10 of a halide of Tl or Pb is typically about 10% too narrow.", "With spin–orbit coupling a gap in r²SCAN+rVV10 is usually too narrow, so it needn't be nearer the real one than the gap without."], "caution": "Some of these results are doubtful; see the notes after them.", "structure": {"cell": {"a": 12.918, "b": 7.61, "c": 8.031, "beta": 107.19}, "sites": [["N", "4e", 0.1915, 0.0264, 0.5289], ["H", "4e", 0.1252, 0.5235, 0.059], ["H", "4e", 0.178, 0.0255, 0.3956], ["H", "4e", 0.2014, 0.157, 0.5683], ["H", "4e", 0.2682, 0.7165, 0.0946], ["H", "4e", 0.3298, 0.618, 0.4059], ["H", "4e", 0.3404, 0.1006, 0.8361], ["H", "4e", 0.3945, 0.1088, 0.5394], ["H", "4e", 0.4118, 0.6057, 0.9652], ["H", "4e", 0.481, 0.7075, 0.2789], ["H", "4e", 0.4739, 0.5117, 0.6758], ["Pb", "2a", 0, 0, 0], ["C", "4e", 0.2898, 0.5778, 0.1153], ["C", "4e", 0.3492, 0.5379, 0.307], ["C", "4e", 0.3933, 0.5314, 0.0687], ["C", "4e", 0.4562, 0.57, 0.2614], ["Cl", "4e", 0.0433, 0.6917, 0.2179], ["Cl", "4e", 0.2253, 0.0748, 0.1506]], "relaxed_in": "r²SCAN+rVV10", "starting_structure": "a measured one from the Crystallography Open Database"}, "values": {"stable_charges": null, "transition_levels": null, "formation_energy_with_fermi_level_at_valence_band_top_eV": null, "formation_energy_with_fermi_level_in_mid_gap_eV": null}, "ground_state": {"method": "r²SCAN+rVV10", "program": "our DFT code", "energy_above_hull_meV_per_atom": 116, "magnetic_order": "none"}, "notes_on_the_results": {"notes": ["By its imaginary polar vibration the perfect crystal would distort at 0 K, and these numbers are for the undistorted form.", "Charges from +2 to −2 were calculated, in a supercell of 140 atoms whose images lie 11.1 Å apart. There, at one mean-value k-point, away from Γ, VASP relaxed 17 defect structures with PBEsol, and then, with r²SCAN+rVV10, the best at each charge that the defect held. A relaxation stops, often at its first step in the second functional, once it is predicted to gain under 4 meV more in the first or 8 meV in the second, and that gain is counted. One that runs out of steps may have up to 50 meV left. The size correction (after Kumagai and Oba) uses a static permittivity taken as 4.4 to 8.5 by axis. In our DFT code's perturbation theory with r²SCAN a polar vibration is imaginary, at 24i cm⁻¹, so the crystal has no static permittivity of its own, and that vibration is taken as real and very soft. Of two sites it is on the one that is lowest at a charge of 0, by 0.22 eV in PBEsol. Its other charges were started only there, and on another site its levels may differ.", "The band edges are HSE06's, by our DFT code, 3.9 eV apart. Aligned by the mean electrostatic potential, HSE06's valence-band top lies 0.28 eV below r²SCAN+rVV10's, and its conduction-band bottom 0.18 eV above r²SCAN+rVV10's, whose gap is 3.44 eV with the supercell's settings. These values leave out spin–orbit coupling, which narrows the ground state's gap by 0.84 eV. Unless it is said below, a deep level stays put while those edges move, so its depth changes by that edge's shift.", "The defect's levels aren't settled, since at a charge of +2 a run didn't finish or didn't settle.", "The study goes on without counting those runs of the defect, so none of the numbers below is settled. That leaves no calculated state at a charge of +2, though one there may be stable. It may lie far lower, so any formation energy below may be far too high, and any charge beyond those that were calculated is a guess. As the Fermi level rises through the gap, the defect's charge goes from +1 to 0. (+1/0) lies 0.36 eV above the valence-band top and 3.53 eV below the conduction-band bottom: its hole traps itself on and around one Pb (one with 6 Cl neighbours). That comes from the closed shell's own orbital, counted from the band edge, which avoids the self-interaction that spreads such a carrier. This level moves with that edge, so HSE06's shift is no part of its depth. In our tests a carrier that spreads this far over its neighbours came out 0.2 to 0.3 eV too deep in a cell of the usual size. This study doesn't try the perfect crystal, which may trap a hole as deeply by itself.", "At a charge of 0, it has 2 H at 1.63 Å, where Cl had 2 H at 2.14 to 2.26 Å, and lies 0.7 Å off the site. At a charge of +1 the defect has the trapped hole. 28% of its orbital is on one Pb, with 63% in all on six Cl nearby. The Pb's 6 bonds to Cl, of 2.86 to 2.91 Å, shorten by between 0.10 and 0.19 Å.", "Formation energy, not settled: 0.41 eV with the Fermi level in mid-gap (0.04 eV at the valence-band top and 0.41 eV at the conduction-band bottom), with chemical potentials, counted from the elements at 0 K, of −3.10 eV for F and −1.22 eV for Cl, in equilibrium with elemental C, solid CH₄ from the Materials Project, solid PbCl₂ from the Materials Project and solid PbClF from the Materials Project. By these energies the crystal can't form from Cl₂, H₂ and N₂ at 1000 K and 1 bar (−1.20 eV for Cl, −0.71 eV for H and −1.03 eV for N), so, of the growths that its competing phases allow, the one that needs the least of those gases is taken, whether or not it is the best. These energies put the crystal 116 meV per atom above its competing phases of other formulas, so it is taken as level with them, which narrows the chemical potentials' range or fixes them.", "At a charge of +1 the defect can capture an electron from the conduction-band bottom, which frees 3.53 eV. Its luminescence isn't settled, since its levels aren't, so these numbers are only for information. The atoms then move, by 2.7 amu^½ Å in mass-weighted distance, and give 0.75 eV to phonons, so the emission peaks at 2.78 eV. Of that relaxation, 0.31 eV is the correction for the cell's size, mostly for the ions' polarisation beyond it. The motion and its forces are only those within the cell. By the forces that set off that motion, the phonons' mean energy is 52 meV, and so the Huang–Rhys factor is 14. That makes the band 0.47 eV wide at half its height in the cold, and 0.53 eV at 300 K. The two states' parabolas cross 2.6 eV up, which is the classical barrier to capture without light. Any error in HSE06's gap passes into these energies.", "At a charge of +2 and −2 at least one starting structure didn't settle, or rearranged the whole cell, and is left out."], "on_the_method": {"known_error": "This sort of defect wasn't checked systematically, but donors' levels deeper than 0.1 eV were 0.4 eV from measured ones on average, and anion vacancies' 0.6 eV; formation energies were 0.5 eV off for Schottky and Frenkel pairs, nearly all in halides, and a like calculation of neutral oxygen vacancies was 0.8 eV off."}}, "run_times": {"this_property": ["Our DFT code, r²SCAN single point, 2 runs (70 atoms): 8 s (12 k-points) and 20 s (60 k-points) on 16 vCPUs (AMD EPYC).", "Our DFT code, r²SCAN single point with band energies, 2 runs (70 atoms, 12 k-points): 11 s (bands at 10 k-points) and 22 s (bands at 44 k-points) on 16 vCPUs (AMD EPYC).", "Our DFT code, HSE06 single point with band energies (70 atoms, 12 k-points, bands at 1 k-point): 2.5 min on 32 vCPUs (AMD EPYC).", "Our DFT code, r²SCAN single point with band energies (70 atoms, 24 k-points, bands at 4 k-points): 26 s on 16 vCPUs (Intel Xeon).", "Our DFT code, r²SCAN DFPT Γ-point phonons, permittivity and Born charges with their ground state (70 atoms, 12 k-points, further k-points of its own for the field's response): 2.1 min on 16 vCPUs (AMD EPYC).", "pydefect, finite-size charge corrections, 25 runs: 2 to 12 s each on 4 vCPUs, summing to 1.9 min.", "Its runs, timed or not, include those on the perfect crystal, and any on an element, but not those behind its hull of competing phases."]}}